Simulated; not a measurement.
{"formula": "ScFe4Sb12", "space_group": "Im-3", "property": "orbital make-up of the electronic states", "method": {"name": "r²SCAN, with Löwdin's projections of the states", "program": "our DFT code", "known_error": "In our tests on 61 crystals, our DFT code and VASP agreed within 0.05 eV on a centre and 1 point on a share nine times in ten, but another choice of orbitals often changes a share by 10 to 60% of itself, and typically moves a centre by 0.1 eV, or by 0.3 for an early metal's d and 0.7 for a metal's p."}, "notes": ["Our DFT code projects the states on free atoms' orbitals, made orthogonal by Löwdin's method, and our own script averages over energy, so counts and shares are approximate.", "A shell's centre is the mean energy of the middle 80% of its filled states, over all its element's atoms, and its marks are the means around their 10% and 90% points. Its count includes its share of the bonds, so a formally empty shell has one too.", "Energies are from the Fermi level, and states are counted down to −12 eV, or −17 for Sc 3d, Sb 5s and Sb 5p. A shell may have gaps between its marks, so its centre is a mean and needn't be a level. Weight in a distant band can pull a mark far out, and the centre too.", "Densities of states are of both spins, and are converged to about 5%, except beside narrow peaks and in dips. Those at the Fermi level are averaged over about 0.1 eV, so beside a steep edge they take in its tail.", "The rest of the states lies in shells that aren't named, such as most elements' outer s, or in no orbital, as between the atoms. Most metals' empty p shells aren't projected on, so their neighbours' counts and shares take in part of that weight.", "The d shell of Sc is wide enough to take in part of the neighbours' states, so its weight in the filled states and at the Fermi level can be too high.", "These states are calculated without spin–orbit coupling, which would split Sb 5p.", "The remaining notes are on the crystal's structure and ground state.", "r²SCAN puts the magnetic metals Cr, Fe and Co too low in energy beside many of their compounds, so one that has been made can seem unstable, most of all where that element is among its competing phases.", "r²SCAN can give a metal moments that are too large, or that the real one lacks, and can choose the wrong order."], "structure": {"cell": {"a": 9.158}, "sites": [["Sc", "2a", 0, 0, 0], ["Fe", "8c", 0.25, 0.25, 0.25], ["Sb", "24g", 0, 0.1586, 0.3323]], "relaxed_in": "r²SCAN", "starting_structure": "a calculated one from the Alexandria database"}, "values": {"filled_shells": {"Sc 3d": {"electrons_per_atom": 1.8, "centre_eV": -1.93, "lower_mark_eV": -6.6, "upper_mark_eV": -0.3}, "Fe 3d": {"electrons_per_atom": 7.0, "centre_eV": -1.92, "lower_mark_eV": -3.7, "upper_mark_eV": -0.5}, "Sb 5s": {"electrons_per_atom": 1.7, "centre_eV": -9.43, "lower_mark_eV": -11.7, "upper_mark_eV": -4.9}, "Sb 5p": {"electrons_per_atom": 3.3, "centre_eV": -3.27, "lower_mark_eV": -7.3, "upper_mark_eV": -1.0}}, "states_at_the_fermi_level_per_eV_per_atom": 0.26, "mean_states_per_eV_per_atom_in_ranges_from_the_fermi_level": {"−1.5 to 0 eV": 0.72, "−0.3 to 0 eV": 0.33, "0 to 0.3 eV": 0.25, "0 to 1.5 eV": 0.68}, "shares_at_the_fermi_level_percent": {"Fe 3d": 36, "Sb 5p": 34, "Sc 3d": 18, "Sb 5s": 6, "the rest": 6}, "states_at_the_fermi_level_per_eV_per_atom_of_its_element": {"Sc 3d": 0.78, "Fe 3d": 0.4, "Sb 5s": 0.021, "Sb 5p": 0.13}}, "ground_state": {"method": "r²SCAN", "program": "our DFT code", "energy_above_hull_meV_per_atom": 118, "magnetic_order": "antiferromagnetic"}, "notes_on_the_results": {"notes": ["Within 1.5 eV of the Fermi level the density of states, per eV and atom and averaged over about 0.1 eV, is highest (1.26) at the lower end of that range. Within 1.5 eV of the Fermi level it is lowest (0.22) at +0.20 eV."]}, "run_times": {"this_property": ["Our DFT code, r²SCAN single point with density of states (34 atoms, 4×4×4 k-mesh, 7×7×7 k-mesh for the density of states, spin-polarised): 2.8 min on 16 vCPUs (Intel Xeon)."]}}